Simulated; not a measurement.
{"formula": "PdIrSe6", "space_group": "P-1", "property": "refractive index and optical absorption", "method": {"name": "r²SCAN+rVV10 by independent particles, moved to HSE06's gap, without excitons, local fields, phonons or spin–orbit coupling", "program": "dft", "known_error": "We have no test on magnets, and in our tests on 54 other crystals with direct gaps over 1.2 eV, it missed the refractive index measured below the gap by 3% on average."}, "notes": ["The onsets share the error of HSE06's gap. We have no test on such magnets, and in our tests on 44 magnetic insulators of 3d metals HSE06 missed the measured gap by 0.7 eV on average.", "The remaining notes are on the crystal's structure and ground state.", "r²SCAN+rVV10 can choose the wrong magnetic order, or give one to a crystal that really has none."], "caution": "Some of these results are doubtful; see the notes after them.", "values": {"refractive_index_at_long_wavelengths": 3.67, "electronic_permittivity": 13.4, "refractive_index_at_589_nm": 3.87, "refractive_index_at_589_nm_by_polarisation": {"nearly perpendicular to the ab plane": 3.3, "at 38° from b": 4.01, "at 40° from a": 4.25}, "birefringence_at_long_wavelengths": 0.611, "birefringence_at_589_nm": 0.948, "abbe_number": null, "onset_of_direct_absorption_at_1_per_μm_eV": 1.02, "onset_above_band_gap_eV": 0.23, "onset_of_direct_absorption_at_10_per_μm_eV": 1.06, "direct_absorption_at_589_nm_per_μm": 11, "efficiency_of_an_ideal_solar_cell_0.5_μm_thick_by_direct_absorption_percent": 22.0}, "structure": {"cell": {"a": 5.903, "b": 5.888, "c": 5.911, "alpha": 100.33, "beta": 113.24, "gamma": 91.11}, "sites": [["Pd", "1a", 0, 0, 0], ["Ir", "1e", 0.5, 0.5, 0], ["Se", "2i", 0.0601, 0.3556, 0.8666], ["Se", "2i", 0.329, 0.8594, 0.8666], ["Se", "2i", 0.4416, 0.3426, 0.5634]], "relaxed_in": "r²SCAN+rVV10", "starting_structure": "a calculated one from the Alexandria database"}, "ground_state": {"method": "r²SCAN+rVV10", "program": "dft", "energy_above_hull_meV_per_atom": 40, "magnetic_order": "antiferromagnetic"}, "notes_on_the_results": {"notes": ["Every transition is moved up by 0.61 eV, which makes the least direct gap 1.02 eV, as in HSE06. The band gap in HSE06 is 0.79 eV, and without phonons nothing is absorbed between the two.", "The transition across r²SCAN+rVV10's least direct gap is weak: its Kane energy 2|p|²/m is 0.07 eV, as a mean over polarisations. The first transition at that point whose mean Kane energy is 1 eV or more lies 1.75 eV higher. But absorption is strong just above that gap, so the transition across the least direct gap doesn't describe the edge.", "The polarisations' onsets lie close together: their spread, from where one reaches 1 per μm to where all do, is 0.02 eV.", "Up to 8 eV, the mean ε₂, smoothed by 0.1 eV, has peaks of 11 at 1.1 eV and 13 at 3.4 eV.", "Light of 589 nm lies above the direct gap, so the index there is the real part of a complex one, which we haven't tested and which can change fast with the wavelength. The mean index rises by 0.3939 from 656 to 486 nm, for an Abbe number of 7.3, which doesn't count, since the crystal absorbs at or near those wavelengths.", "Sunlight (AM1.5G) offers 55.0 mA/cm² above the band gap of 0.79 eV, of which a film 500 nm thick on a mirror, with no reflection at its front, absorbs 47.2 by direct transitions. With only the radiative loss of a perfect absorber with that gap, a film's efficiency would be 22.0%. That is as uncertain as the absorption near the edge.", "The shift exceeds the gap that it corrects, so the strength of the absorption near the edge is uncertain. Where that absorption is strong, the index is uncertain too, even at long wavelengths. In a magnet one shift for all transitions is crude, and those within an ion's own shell, which colour many such crystals, are missing. If p, d or f levels of Ir form a band edge, spin–orbit coupling mixes them, which can brighten a weak or forbidden transition, though not one that parity forbids.", "The remaining notes are on the crystal's structure and ground state.", "The ground state's band edges weren't searched for again with spin–orbit coupling, so its gap with that may be too wide.", "In r²SCAN+rVV10, a gap as narrow as this crystal's is often half the real one, or less."]}, "run_times": {"this_property": ["HSE06 single point with band energies (16 atoms, 24 k-points, bands at 8 k-points, spin-polarised): 93 s on 16 vCPUs (AMD EPYC).", "PBEsol+U single point (16 atoms, 9 k-points, spin-polarised): 30 s on 4 vCPUs (AMD EPYC).", "HSE06 single point (16 atoms, 24 k-points, spin-polarised): 76 s on 16 vCPUs (AMD EPYC).", "r²SCAN+rVV10 single point with independent-particle optics (16 atoms, 288 k-points, 220 bands, k·p interpolation between the k-points, spin-polarised): 4.7 min on 16 vCPUs (AMD EPYC).", "r²SCAN+rVV10 single point with independent-particle optics (16 atoms, 288 k-points, 1 k-point for the optics, 41 empty bands, spin-polarised): 2.1 min on 16 vCPUs (AMD EPYC).", "Together these used 2.6 vCPU-hours."]}}